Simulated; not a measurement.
{"material": "amorphous SiO₂/largely crystalline HfO₂ with an oxide layer of 75% Zr and 25% Sr", "family": "dipole layers between amorphous silica and largely crystalline hafnia", "design": {"dopant": "Sr", "codopant": "Zr", "share": 75}, "added_cations_1e14_per_cm2": {"Sr": 1.81, "Zr": 5.44}, "method": "Learned potentials made this structure. NEP89 quenched the two films, and PET-MAD relaxed them, and then, with every mass set to 25 u, melted the middle of the stack at 5000 K, held it at 3200 K for 4.5 ps, cooled it to 1400 K in 9 ps and then to 100 K, and relaxed it. r²SCAN at 500 eV (PAW, Γ point, dipole correction) then relaxed it for up to 12 steps, towards 0.12 eV/Å. Atoms tagged 0 stayed where the potentials put them, and those tagged 2 moved as one body. The undoped stacks' and crystalline oxides' values were calculated beforehand in the DFT code, with the same PAW files. A threshold shift is the vacuum step of a blank, which is the same stack with a layer of HfO₂, less this stack's.", "check_against_measurements": "This method missed its check: for six elements, differences between mean shifts were 0.32 V off, where 0.25 was allowed and predicting no change gives 0.44. That supports a large change's direction, and not its size. The other quantities are unchecked. Measured with Sr alone, in other stacks: the most negative of five caps of unknown dose (Kirsch et al., Applied Physics Letters, 2008), whose shifts were 0.25 to 0.6 V in size (Sivasubramani et al., VLSI Symposium 2007). No measured shift was compared for Zr.", "limits": "There is no silicon channel, gate metal or fixed charge, and the layer was put at the interface by hand. The potentials have no explicit long-range electrostatics. PET-MAD's energies favour large dipoles more than r²SCAN's do, so it probably exaggerates differences between layers. The slab's free faces can set its gap. The melt's height is fixed by an assumed volume for each oxide, which the added thickness mostly repeats.", "note": "This is one small glass. Its step scatters from glass to glass by 0.6 to 1.2 V, depending on the layer, so only the mean of many is a prediction. A state's shares are as the DFT code divides it among the atoms, and another division would give other shares.", "zero_of_the_shifts": "The blank only adds HfO₂ to HfO₂, which should shift nothing, yet its vacuum step lies 0.26 ± 0.05 V from that of the stack with no layer, for an unknown cause. So the zero of these shifts is unsure by about that much, and those from the blank were mostly more negative than the measured ones.", "threshold_shift_of_all_cells_V": {"mean": -0.429, "standard_error": 0.064, "cells": 127, "mean_from_the_stack_with_no_layer": -0.161}, "r2SCAN": {"vacuum_step_hafnia_less_silica_eV": -0.852, "slab_gap_eV": 4.234, "highest_filled_state_shares": {"O": 0.95, "Si": 0.0, "Hf": 0.05, "Sr": 0.0, "Zr": 0.0}, "lowest_empty_state_shares": {"O": 0.38, "Si": 0.02, "Hf": 0.07, "Sr": 0.05, "Zr": 0.48}, "threshold_shift_V": -0.978, "largest_force_left_eV_per_angstrom": 0.093, "dopants": {"Sr": {"effective_coordination_number": 4.59, "oxygen_bond_angstrom": 2.497, "share_of_its_oxygens_on_Si": 0.44, "share_of_its_oxygens_on_Hf": 0.44}, "Zr": {"effective_coordination_number": 4.7, "oxygen_bond_angstrom": 2.049, "share_of_its_oxygens_on_Si": 0.48, "share_of_its_oxygens_on_Hf": 0.43}}, "Si_O_Si_bridges": 42, "oxygens_on_one_Si": 12, "O_O_bonds": 0}, "structure_from_the_learned_potentials": {"cell_angstrom": [10.5, 10.5, 29.0], "elements": "O O Si O O Si O O O O Si Si O Si O O Si Si Si O Si O O O Si Si O O O O Si Si O O O O Si O O O O O Si O Si Si O Si O O O O Si O O O O O O O O Si O Si Si Si O O Si O O O O O Hf O O O O O O Hf Hf Hf Hf O Hf Hf O O O O O O O Hf O Hf O O O O O O Hf O Hf Hf O O Hf O Hf O O O O O Hf Hf Hf O O Hf O O O Hf O O O Hf Hf O O Hf O O O O Hf Hf O O O O Sr Zr Zr O O Zr O Sr O O O O O O O Zr Zr O Zr O", "tags": "1001110011011110011100101001010001101000000101000011000101100111111101012112212121111221111122222121122112221122212211111111222211122122121122221111111111111111111111", "positions_angstrom": [[9.828, 5.45, 11.099], [4.109, 6.675, 7.321], [1.584, 4.051, 7.844], [9.696, 10.133, 14.72], [7.243, 5.38, 11.018], [0.899, 4.981, 10.997], [2.352, 7.379, 5.568], [8.678, 5.124, 7.462], [4.607, 1.368, 10.17], [8.807, 3.093, 9.541], [1.629, 8.667, 6.289], [8.502, 4.97, 11.949], [3.742, 7.378, 17.925], [2.068, 9.231, 9.268], [8.432, 9.607, 12.293], [1.655, 8.47, 7.915], [7.398, 9.168, 8.377], [3.897, 7.074, 16.306], [7.321, 10.093, 11.239], [2.919, 2.457, 11.614], [3.836, 0.393, 6.146], [2.869, 3.189, 7.376], [3.109, 2.572, 16.515], [0.127, 3.354, 7.68], [1.905, 2.748, 12.831], [7.943, 5.652, 6.097], [7.91, 9.407, 5.277], [1.988, 0.387, 9.35], [6.96, 10.434, 7.457], [1.264, 8.544, 10.465], [5.672, 6.67, 7.741], [6.789, 10.482, 5.836], [5.194, 10.15, 5.596], [3.711, 9.283, 9.525], [2.726, 3.416, 14.091], [5.534, 3.272, 6.503], [1.852, 7.861, 11.817], [0.074, 8.82, 5.801], [6.182, 8.06, 8.437], [6.534, 6.389, 6.41], [7.602, 4.289, 5.225], [2.514, 9.981, 5.894], [3.943, 3.288, 6.147], [5.839, 9.385, 11.473], [9.007, 8.393, 6.003], [4.984, 8.037, 11.865], [3.984, 0.674, 7.752], [2.973, 6.073, 6.315], [8.116, 2.613, 7.128], [3.692, 1.853, 5.392], [7.337, 1.222, 11.02], [1.477, 4.499, 9.523], [9.042, 3.619, 7.976], [3.614, 4.779, 5.493], [7.008, 1.477, 5.192], [5.09, 6.717, 10.927], [8.846, 6.849, 5.45], [0.905, 3.83, 12.165], [8.296, 5.613, 13.443], [8.65, 8.45, 7.602], [5.913, 5.393, 8.709], [3.661, 0.432, 9.283], [5.25, 2.253, 12.721], [8.668, 2.206, 10.945], [4.512, 2.53, 11.322], [5.787, 5.339, 10.35], [1.76, 6.254, 11.61], [4.961, 3.99, 10.725], [7.038, 2.917, 5.962], [7.867, 9.526, 9.829], [1.665, 5.462, 7.066], [0.927, 8.565, 12.961], [0.472, 5.99, 23.802], [0.194, 5.628, 16.172], [2.471, 4.134, 19.694], [8.113, 7.731, 21.793], [5.392, 0.736, 21.988], [1.115, 4.308, 18.154], [8.157, 2.48, 23.747], [3.876, 0.625, 18.146], [0.467, 2.49, 23.807], [7.825, 7.724, 19.701], [2.556, 7.694, 19.61], [5.306, 5.899, 18.608], [5.419, 9.718, 18.614], [0.465, 9.493, 23.808], [6.865, 4.231, 23.374], [7.973, 9.708, 15.77], [8.749, 10.476, 17.667], [4.037, 9.353, 20.106], [8.804, 4.733, 17.899], [6.87, 9.551, 20.027], [8.113, 4.229, 21.789], [8.157, 9.476, 23.753], [5.392, 4.236, 21.984], [1.615, 7.741, 23.379], [0.142, 0.738, 21.991], [2.662, 0.803, 19.75], [2.863, 7.747, 21.792], [4.029, 2.533, 20.07], [1.08, 10.325, 16.79], [8.113, 0.728, 21.795], [5.392, 7.739, 21.986], [8.834, 2.481, 20.043], [4.868, 2.513, 17.935], [0.14, 7.741, 21.992], [4.277, 2.487, 22.274], [6.863, 7.732, 23.378], [9.399, 9.562, 20.098], [6.325, 1.142, 18.727], [1.613, 0.741, 23.382], [8.162, 5.975, 23.748], [9.528, 2.485, 22.276], [1.523, 9.583, 19.635], [5.716, 2.484, 23.802], [2.908, 9.492, 23.752], [2.817, 6.028, 15.726], [3.396, 8.322, 12.116], [7.956, 4.312, 19.627], [8.083, 0.658, 19.585], [10.414, 5.991, 18.304], [9.897, 1.248, 11.375], [1.212, 1.365, 13.447], [10.492, 9.377, 18.297], [2.864, 4.239, 21.788], [2.913, 5.991, 23.743], [2.91, 2.494, 23.75], [9.53, 5.985, 22.275], [3.593, 8.42, 15.47], [1.135, 7.701, 17.942], [4.019, 6.066, 20.147], [9.526, 9.488, 22.279], [6.862, 0.731, 23.379], [6.213, 7.774, 18.464], [5.72, 5.985, 23.798], [4.28, 5.988, 22.27], [6.771, 5.972, 20.025], [0.142, 4.236, 21.99], [9.283, 5.967, 20.124], [1.494, 2.337, 19.718], [1.618, 4.238, 23.377], [4.276, 9.488, 22.277], [5.715, 9.484, 23.805], [2.863, 0.745, 21.795], [5.79, 2.445, 16.165], [3.749, 4.423, 18.072], [0.959, 7.798, 15.341], [1.87, 4.311, 16.332], [4.991, 9.811, 14.825], [5.403, 6.45, 16.262], [5.544, 7.766, 13.407], [6.635, 6.445, 14.472], [7.86, 7.788, 15.391], [8.96, 3.982, 15.625], [6.812, 10.428, 14.366], [9.155, 7.761, 18.144], [8.495, 3.348, 12.117], [0.56, 2.805, 15.747], [1.457, 6.026, 19.868], [6.222, 3.985, 18.592], [5.809, 4.622, 14.34], [1.809, 1.252, 15.597], [10.21, 10.312, 12.812], [3.724, 0.778, 14.712], [4.759, 2.929, 14.55], [5.907, 9.696, 16.602]]}, "structure_after_r2SCAN": {"cell_angstrom": [10.5, 10.5, 29.0], "elements": "O O Si O O Si O O O O Si Si O Si O O Si Si Si O Si O O O Si Si O O O O Si Si O O O O Si O O O O O Si O Si Si O Si O O O O Si O O O O O O O O Si O Si Si Si O O Si O O O O O Hf O O O O O O Hf Hf Hf Hf O Hf Hf O O O O O O O Hf O Hf O O O O O O Hf O Hf Hf O O Hf O Hf O O O O O Hf Hf Hf O O Hf O O O Hf O O O Hf Hf O O Hf O O O O Hf Hf O O O O Sr Zr Zr O O Zr O Sr O O O O O O O Zr Zr O Zr O", "tags": "1001110011011110011100101001010001101000000101000011000101100111111101012112212121111221111122222121122112221122212211111111222211122122121122221111111111111111111111", "positions_angstrom": [[9.925, 5.441, 11.008], [4.109, 6.675, 7.321], [1.584, 4.051, 7.844], [9.866, 10.206, 14.589], [7.344, 5.394, 10.97], [0.987, 4.965, 10.957], [2.352, 7.379, 5.568], [8.678, 5.124, 7.462], [4.723, 1.301, 10.128], [8.806, 3.096, 9.526], [1.629, 8.667, 6.289], [8.615, 4.969, 11.875], [3.936, 7.394, 17.725], [2.115, 9.213, 9.257], [8.587, 9.55, 12.212], [1.655, 8.47, 7.915], [7.398, 9.168, 8.377], [4.088, 7.11, 16.112], [7.422, 10.081, 11.242], [3.022, 2.481, 11.466], [3.836, 0.393, 6.146], [2.869, 3.189, 7.376], [3.382, 2.614, 16.28], [0.127, 3.354, 7.68], [2.042, 2.744, 12.714], [7.943, 5.652, 6.097], [7.91, 9.407, 5.277], [2.048, 0.361, 9.401], [6.96, 10.434, 7.457], [1.33, 8.491, 10.438], [5.672, 6.67, 7.741], [6.789, 10.482, 5.836], [5.194, 10.15, 5.596], [3.762, 9.243, 9.475], [2.893, 3.448, 13.922], [5.534, 3.272, 6.503], [1.956, 7.822, 11.775], [0.074, 8.82, 5.801], [6.182, 8.06, 8.437], [6.534, 6.389, 6.41], [7.602, 4.289, 5.225], [2.514, 9.981, 5.894], [3.943, 3.288, 6.147], [5.923, 9.387, 11.459], [9.007, 8.393, 6.003], [5.081, 8.023, 11.818], [3.984, 0.674, 7.752], [2.973, 6.073, 6.315], [8.116, 2.613, 7.128], [3.692, 1.853, 5.392], [7.424, 1.209, 11.042], [1.555, 4.482, 9.495], [9.042, 3.619, 7.976], [3.614, 4.779, 5.493], [7.008, 1.477, 5.192], [5.17, 6.69, 10.912], [8.846, 6.849, 5.45], [0.981, 3.808, 12.11], [8.485, 5.619, 13.361], [8.65, 8.45, 7.602], [5.913, 5.393, 8.709], [3.717, 0.396, 9.281], [5.364, 2.198, 12.626], [8.739, 2.199, 10.922], [4.626, 2.495, 11.244], [5.873, 5.321, 10.337], [1.872, 6.217, 11.576], [5.092, 3.952, 10.677], [7.038, 2.917, 5.962], [7.908, 9.539, 9.804], [1.665, 5.462, 7.066], [1.049, 8.536, 12.912], [0.683, 6.004, 23.562], [0.417, 5.624, 15.956], [2.683, 4.143, 19.465], [8.323, 7.746, 21.553], [5.602, 0.75, 21.748], [1.331, 4.315, 17.931], [8.367, 2.494, 23.508], [4.068, 0.635, 17.902], [0.677, 2.505, 23.567], [8.029, 7.74, 19.465], [2.75, 7.702, 19.404], [5.516, 5.912, 18.389], [5.616, 9.729, 18.4], [0.676, 9.507, 23.569], [7.075, 4.245, 23.135], [8.135, 9.724, 15.603], [8.944, 10.491, 17.462], [4.235, 9.374, 19.874], [9.021, 4.732, 17.663], [7.071, 9.562, 19.799], [8.323, 4.243, 21.55], [8.367, 9.491, 23.514], [5.602, 4.25, 21.745], [1.825, 7.756, 23.14], [0.352, 0.752, 21.751], [2.862, 0.802, 19.514], [3.073, 7.762, 21.553], [4.236, 2.54, 19.829], [1.291, 10.333, 16.629], [8.323, 0.742, 21.555], [5.602, 7.753, 21.747], [9.04, 2.494, 19.802], [5.085, 2.521, 17.737], [0.35, 7.755, 21.753], [4.487, 2.501, 22.034], [7.073, 7.746, 23.138], [9.593, 9.572, 19.872], [6.518, 1.155, 18.522], [1.823, 0.755, 23.143], [8.372, 5.99, 23.508], [9.738, 2.5, 22.037], [1.717, 9.593, 19.437], [5.926, 2.498, 23.562], [3.118, 9.507, 23.513], [3.032, 6.059, 15.503], [3.493, 8.305, 12.054], [8.166, 4.323, 19.39], [8.274, 0.674, 19.366], [10.628, 5.985, 18.091], [9.99, 1.26, 11.3], [1.401, 1.342, 13.315], [10.691, 9.383, 18.102], [3.074, 4.253, 21.549], [3.123, 6.005, 23.503], [3.121, 2.508, 23.511], [9.74, 5.999, 22.036], [3.777, 8.474, 15.316], [1.338, 7.708, 17.748], [4.227, 6.082, 19.92], [9.736, 9.502, 22.04], [7.072, 0.745, 23.14], [6.415, 7.792, 18.246], [5.93, 5.999, 23.559], [4.49, 6.002, 22.031], [6.986, 5.984, 19.786], [0.352, 4.25, 21.751], [9.492, 5.976, 19.883], [1.708, 2.343, 19.477], [1.828, 4.253, 23.138], [4.486, 9.502, 22.038], [5.925, 9.498, 23.566], [3.073, 0.759, 21.556], [6.036, 2.424, 15.977], [3.955, 4.446, 17.848], [1.151, 7.798, 15.223], [2.099, 4.334, 16.116], [5.182, 9.828, 14.606], [5.592, 6.469, 16.094], [5.662, 7.767, 13.342], [6.818, 6.451, 14.349], [8.051, 7.814, 15.204], [9.203, 3.943, 15.397], [7.002, 10.463, 14.174], [9.361, 7.771, 17.901], [8.589, 3.352, 12.082], [0.8, 2.8, 15.576], [1.664, 6.026, 19.653], [6.432, 3.998, 18.367], [5.978, 4.632, 14.181], [2.038, 1.243, 15.447], [10.361, 10.299, 12.701], [3.902, 0.78, 14.531], [4.938, 2.944, 14.435], [6.105, 9.7, 16.39]]}, "run_times": ["melt and quench of 2 cells with the learned potential PET-MAD, 64 runs (166 atoms): 2,000 to 5,212 s each on 4 vCPUs (AMD EPYC, Intel Xeon).", "r²SCAN relaxation, 128 runs (166 atoms): 101 to 847 s each on 16 vCPUs (AMD EPYC, Intel Xeon).", "HSE06 single point, 4 runs (166 atoms): 490 to 643 s each on 16 vCPUs (AMD EPYC)."]}